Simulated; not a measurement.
{"formula": "Bi4V2O11", "space_group": "Cm", "property": "effective masses", "method": {"name": "r²SCAN without spin–orbit coupling or phonons, as the bare bands' conductivity masses, averaged over each edge's carriers at 300 K", "program": "The DFT code and BoltzTraP2 26.3.1"}, "notes": ["A carrier's mass is the harmonic mean over directions.", "The distance to the next band is the least at one k-point, among the states within 0.1 eV of the edge.", "Spin–orbit coupling on its heavy atoms can change the masses markedly.", "Coordinates of k are in the reciprocal axes of the conventional cell.", "The remaining notes are on the crystal's structure and ground state.", "With spin–orbit coupling a gap in r²SCAN is usually too narrow, so it needn't be nearer the real one than the gap without."], "caution": "Some of these results are doubtful; see the notes after them.", "structure": {"cell": {"a": 6.054, "b": 14.491, "c": 5.967, "beta": 101.22}, "sites": [["Bi", "4b", 0, 0.1653, 0], ["Bi", "4b", -0.0071, 0.3308, 0.5028], ["V", "2a", 0.4486, 0, 1.0067], ["V", "2a", 0.9811, 0, 0.5337], ["O", "2a", 0.0846, 0, 0.2999], ["O", "2a", 0.2053, 0, 0.7801], ["O", "2a", 0.6775, 0, 0.899], ["O", "4b", 0.2113, 0.2482, 0.8309], ["O", "4b", 0.1438, 0.234, 0.3171], ["O", "4b", 0.3372, 0.3993, 0.5449], ["O", "4b", 0.4376, 0.0995, 0.1566]], "relaxed_in": "r²SCAN", "starting_structure": "a calculated one from the Materials Project"}, "values": {"electron_mass_mₑ": 4.4, "electron_masses_by_direction_mₑ": {"along [10−1]": 3.1, "along [101]": 4.4, "along b": 7.6}, "electron_density_of_states_mass_mₑ": 6.2, "effective_density_of_conduction_states_at_300_K_per_cm3": 3.8e+20, "conduction_bottom_at": "near k = (0.22, 1, 0.16)", "distance_to_the_next_conduction_band_eV": 0.0, "hole_mass_mₑ": 2.3, "hole_masses_by_direction_mₑ": {"along b": 1.4, "along [10−1]": 2.8, "along [101]": 4.7}, "hole_density_of_states_mass_mₑ": 2.4, "effective_density_of_valence_states_at_300_K_per_cm3": 9.4e+19, "valence_top_at": "Γ", "distance_to_the_next_valence_band_eV": 0.4}, "ground_state": {"method": "r²SCAN", "program": "dft", "energy_above_hull_meV_per_atom": 39, "magnetic_order": "none"}, "notes_on_the_results": {"notes": ["The remaining notes are on the crystal's structure and ground state.", "The crystal's relaxation moved far from the starting structure.", "Such an estimate is often off by about 10 meV per atom. The estimate rests on a structure that a learned potential relaxed, and DFT didn't.", "Another structure of this formula, one from the Materials Project in space group P2_1/c, lies 34 meV per atom below the crystal.", "Without spin–orbit coupling, a wide gap in r²SCAN of an oxide of Bi is typically within about 10% of the measured edge of absorption."], "on_the_method": {"known_error": "We have no test on bands as narrow as its electrons', whose masses depend strongly on the functional, and whose real carriers often hop as small polarons."}}, "run_times": {"this_property": ["r²SCAN single point with band energies, 5 runs (17 atoms, 36 k-points): from 12 s (bands at 77 k-points) to 41 s (bands at 320 k-points) on 16 vCPUs (AMD EPYC), summing to 2.3 min.", "r²SCAN single point with band energies (17 atoms, 36 k-points, bands at 1 k-point): 10 s on 4 vCPUs (AMD EPYC).", "BoltzTraP2, band interpolation and Boltzmann transport (17 atoms, 4 bands, 461 irreducible k-points): 7 s on 4 vCPUs (AMD EPYC).", "Together these used 38 vCPU-minutes."]}}